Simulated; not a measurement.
{"defect": "Zn in place of Si", "place": "2.3 Å into the amorphous SiO₂ from interface 1, amorphous InGaZnO₄ under amorphous SiO₂", "stack": "amorphous SiO₂ on amorphous InGaZnO₄", "series": ["Zn on the Si site of amorphous SiO₂ in a stack of amorphous SiO₂ on amorphous InGaZnO₄, by its depth at interface 1, amorphous InGaZnO₄ under amorphous SiO₂"], "model": "The clean cell has 245 atoms and is 11.0 × 11.0 Å in the plane. It repeats 14 Å of amorphous InGaZnO₄ and 12 Å of amorphous SiO₂, with no vacuum. The periodic stack has 14 Å of amorphous InGaZnO₄ and 12 Å of amorphous SiO₂, with two abrupt interfaces and no hydrogen. Both glasses were melted and quenched together, with walls to keep their cations from mixing, on the learned potential NEP89, and then annealed on the learned potential PET-MAD, while a restraint kept the layers from polarising along the normal. This one was chosen from 8 that r²SCAN relaxed, by their energies, gaps, built-in fields and odd coordinations. r²SCAN aged it by keeping whichever of 644 local disturbances lowered it, and relaxed its atoms and its period at a fixed area. The disorder of so small a cell leaves a built-in field of about 0.6 V/nm in the amorphous SiO₂, in r²SCAN. It is one model of many possible local structures.", "method": "Plane-wave PAW DFT in our DFT code, with waves that fade out about a cutoff of 510 eV and end at 561, the one k-point (¼, ¼, ¼) and 0.01 eV of Gaussian smearing. The meta-GGA r²SCAN and the screened hybrid HSE06 each relaxed all the atoms, at a fixed lattice. The learned potential PET-MAD, which knows no charge, relaxed 92 starts near this site and proposed 31 forms. Rough neutral single points, and then the relaxed states' orbitals, suggested which charges could be stable with the Fermi level between about -0.5 and 4.2 eV on HSE06's scale below. No charge past ±4 was tried, nor past ±2 in a cell that differs from the clean one only by an O atom or an added H. r²SCAN relaxed the likeliest forms, and some that were built by rule, with the charge +4, +3, +2, +1, 0, −1 or −2. In each charge that it held, it also relaxed any new form among the lowest two that another learned potential found from those forms and 32 or more distortions. That search had two rounds, whose starts and forms are counted together, repeats included. The second had more and other distortions, and handed up to twice as many forms to r²SCAN. HSE06 relaxed the lowest of them and further starts, with the charge +3, +2, +1, 0, −1 or −2. Each charge's lowest state was then solved again, in every functional, with a free spin and a search for lower electronic states. A charge counts only if it stays at the defect. Its periodic images are removed by this study's own solution of Komsa and Pasquarello's model, with a Gaussian charge and a fitted dipole between layers of calculated permittivity, lined up at the far atoms. As a check, HSE06 relaxed each state again in a cell of twice the area, without that search. A layer's band edges are calculated apart, in the same functional on a k-mesh, and lined up by the potential at its inner atoms. They are the bulk material's, and lack a thin layer's confinement, though a monolayer's are those of the lone sheet. A crystal's have r²SCAN's shift from spin–orbit coupling, which nothing else has, and a glass's lie in the tails of its bands. No energy has vibrations or temperature.", "known_errors": "Against 10 measured levels of dangling bonds at Si and SiC under SiO₂, HSE06 was 0.58 eV off on average (28% of the gap). That failed our check, as it did no better between like cases than predicting no change. On Si its +1/0 levels were on average 0.31 eV too low (28%), and its 0/−1 levels 0.13 eV too high (12%). On SiC those of a C adatom over a second-layer C, which may not be the measured centre, were 2.01 eV too high (62%). Against 46 measured levels of main-group defects in bulk crystals, placed in the middle of such stacks' channels, HSE06 gave a value for 43, and was 0.13 eV off on average (7% of the gap). That missed our marks, but beat predicting no change between like cases. Against 24 measured levels of transition metals placed likewise, HSE06 was 0.18 eV off on average (13% of the gap). That passed our check. Against 9 measured levels in insulators, which are less surely assigned, HSE06 gave a value for 7, and was 0.54 eV off on average (8% of the insulator's calculated gap), mostly too low. That missed our marks, but beat predicting no change between like cases. Against 36 measured valence offsets at insulators, HSE06 was 0.73 eV off on average (36% of their size), mostly too low. That missed our marks, but beat predicting no change between like cases. HSE06's isotropic hyperfine couplings were a median of 22% from 9 measured ones. That missed our marks, but beat predicting no change between like cases. This stack's HSE06 barrier for holes from amorphous InGaZnO₄ into amorphous SiO₂, as a mean over its interfaces, is 0.81 eV (51%) under one laboratory's measurement. A 4×4 k-mesh moved r²SCAN's formation energies of seven defects by up to 0.03 eV (about 1%) in a stack on Si that is 12 Å wide, and a Si vacancy's by 0.18 eV (about 5%) in one of 11 Å. The search for forms had one round unless the method says two, and it can miss a lower one, above all in a glass. After one round, a harder search put some charge over 0.1 eV lower in r²SCAN in 18 of 70 random defects, by 0.55 eV on average (19% of those formation energies) and up to 1.3. After two, a third round did so in 8 of 50 others, by 0.47 eV on average (23% of those formation energies) and up to 1.0. A state with fewer than two unpaired electrons had our DFT code's light search for lower electronic states, and its standard one lowered none of 180 such states. In 139 defects, VASP's r²SCAN levels on the same structures differed by 0.02 eV on average (0.8% of the first layer's HSE06 gap).", "notes": ["In HSE06 these atoms have left their sites in the clean stack, by up to 2.3 Å: in charge +2 and +1, Zn246; in charge 0, O107. The energies and levels of such a charge include that rearrangement.", "In HSE06's charge +2, +1 and 0 the stack's own anions have bonded to each other (O107–O194), which takes two holes. A level that makes such a bond may be the stack's own, and the search reaches it beside only some defects.", "In a cell of twice the area, charge +2, +1 and 0 relaxed to other bonds, which is part of its change there.", "The defect may have further levels in its own layer's wider gap, since a charge whose orbital lies in the bands of amorphous InGaZnO₄ can't be kept on it here.", "At a level outside the gap of amorphous InGaZnO₄, one of the two charges would in time give its carrier to those bands. It stays at the defect here, since this thin cell's gap is wider or its own atoms hold it."], "conventions": "Edges, levels and orbitals count from each functional's own valence edge of amorphous InGaZnO₄, where that layer comes nearest to the defect. A formation energy has the Fermi level there, and exchanges atoms with hcp Zn and Si. A solid element has its r²SCAN structure, a dense k-mesh, and no spin unless it's Cr, Mn, Fe, Co or Ni. A hybrid's energy for a metal is a doubtful zero, as the program often warned there of an unstable state, and its search lowered Co and Ni by 0.1 to 0.3 eV an atom. Atoms keep their numbers in the clean stack. The near atoms' places count from the defect's centre, with z across the layers. Each is at its periodic image nearest that, so a bond may cross the cell's edge. An IAO charge is an atom's charge in our DFT code's intrinsic atomic orbitals. A distortion includes any shift of whole layers against each other, which so small a cell can exaggerate.", "the_site_in_the_clean_stack_in_HSE06": {"atoms": [{"atom": "Si149", "bonds_angstrom": ["O 1.569", "O 1.611", "O 1.634", "O 1.661"], "bond_angles_degrees": [99.0, 110.0, 110.4, 110.4, 110.7, 115.9], "iao_charge": 1.76}]}, "band_edges_eV": {"HSE06": {"amorphous InGaZnO₄": {"valence": 0.0, "conduction": 2.62}, "amorphous SiO₂": {"valence": -0.53, "conduction": 6.94}}, "HISS": {"amorphous InGaZnO₄": {"valence": 0.0, "conduction": 3.55}, "amorphous SiO₂": {"valence": -0.67, "conduction": 7.87}}, "TASK": {"amorphous InGaZnO₄": {"valence": 0.0, "conduction": 2.47}, "amorphous SiO₂": {"valence": -0.74, "conduction": 7.76}}, "r²SCAN": {"amorphous InGaZnO₄": {"valence": 0.0, "conduction": 1.51}, "amorphous SiO₂": {"valence": -0.56, "conduction": 5.81}}}, "lowest held charges as the Fermi level rises through the gap of amorphous InGaZnO₄": {"HSE06": ["+2", "+1", "0", "−1"], "HISS": ["+2", "+1", "0", "−1", "−2"], "TASK": ["+2", "+1", "0", "−1", "−2"], "r²SCAN": ["+1", "0", "−1"]}, "charge_transition_levels": [{"charges": "+2/+1", "eV": {"HSE06": 0.9, "HISS": 1.29, "TASK": 0.28}, "against amorphous InGaZnO₄": {"in the gap": ["HSE06", "HISS", "TASK"]}, "in_HSE06": {"both_charges_can_be_the_lowest": true, "mass_weighted_distortion_angstrom_root_u": 12.7, "note": "The two charges differ in their bonds, so the distortion and any relaxation energy include that rebonding, which may have a barrier.", "from the edges of amorphous InGaZnO₄, eV": {"over_valence": 0.9, "under_conduction": 1.73}, "from the edges of amorphous SiO₂, eV": {"over_valence": 1.43, "under_conduction": 6.04}, "at the fixed atoms of charge +2": {"vertical_level_eV": 2.98, "relaxation_energy_eV": 2.08}, "eV in a cell of twice the area": 0.66}}, {"charges": "+1/0", "eV": {"HSE06": 1.39, "HISS": 1.81, "TASK": 0.64, "r²SCAN": 0.37}, "against amorphous InGaZnO₄": {"in the gap": ["HSE06", "HISS", "TASK", "r²SCAN"]}, "in_HSE06": {"both_charges_can_be_the_lowest": true, "mass_weighted_distortion_angstrom_root_u": 15.0, "note": "The two charges differ in their bonds, so the distortion and any relaxation energy include that rebonding, which may have a barrier.", "from the edges of amorphous InGaZnO₄, eV": {"over_valence": 1.39, "under_conduction": 1.23}, "from the edges of amorphous SiO₂, eV": {"over_valence": 1.93, "under_conduction": 5.54}, "at the fixed atoms of charge +1": {"vertical_level_eV": 3.23, "relaxation_energy_eV": 1.84}, "at the fixed atoms of charge 0": {"vertical_level_eV": -0.06}}}, {"charges": "0/−1", "eV": {"HSE06": 2.39, "HISS": 2.74, "TASK": 1.34, "r²SCAN": 1.35}, "against amorphous InGaZnO₄": {"in the gap": ["HSE06", "HISS", "TASK", "r²SCAN"]}, "in_HSE06": {"both_charges_can_be_the_lowest": true, "mass_weighted_distortion_angstrom_root_u": 19.4, "note": "The two charges differ in their bonds, so the distortion and any relaxation energy include that rebonding, which may have a barrier.", "from the edges of amorphous InGaZnO₄, eV": {"over_valence": 2.39, "under_conduction": 0.23}, "from the edges of amorphous SiO₂, eV": {"over_valence": 2.92, "under_conduction": 4.55}, "at the fixed atoms of charge −1": {"vertical_level_eV": 0.45, "relaxation_energy_eV": 1.94}, "eV in a cell of twice the area": 2.44}}, {"charges": "−1/−2", "eV": {"HSE06": 2.74, "HISS": 3.43, "TASK": 1.74, "r²SCAN": 1.76}, "against amorphous InGaZnO₄": {"over the conduction edge": ["HSE06", "r²SCAN"], "in the gap": ["HISS", "TASK"]}, "in_HSE06": {"both_charges_can_be_the_lowest": true, "mass_weighted_distortion_angstrom_root_u": 11.8, "note": "The two charges differ in their bonds, so the distortion and any relaxation energy include that rebonding, which may have a barrier.", "from the edges of amorphous InGaZnO₄, eV": {"over_valence": 2.74, "under_conduction": -0.11}, "from the edges of amorphous SiO₂, eV": {"over_valence": 3.27, "under_conduction": 4.2}, "at the fixed atoms of charge −2": {"vertical_level_eV": 1.35, "relaxation_energy_eV": 1.39}, "eV in a cell of twice the area": 2.87}}], "U = E(q+1) + E(q−1) − 2E(q), in eV, by q": {"+1": {"HSE06": 0.5, "HISS": 0.52, "TASK": 0.37}, "0": {"HSE06": 1.0, "HISS": 0.93, "TASK": 0.7, "r²SCAN": 0.98}, "−1": {"HSE06": 0.35, "HISS": 0.69, "TASK": 0.4, "r²SCAN": 0.41}}, "charge_states": [{"charge": "+2", "formation_energy_eV": {"HSE06": 5.68, "HISS": 5.33}, "in_HSE06": {"net_spin_moment_mu_B": 2, "atoms": [{"atom": "Zn246", "bonds_angstrom": {"O200": 1.729, "O105": 1.805}, "bond_angles_degrees": [144.9], "iao_charge": 1.51}, {"atom": "O194", "bonds_angstrom": {"O107": 1.191}, "iao_charge": 0.06, "iao_charge_in_the_clean_stack": -0.96}, {"atom": "O107", "bonds_angstrom": {"O194": 1.191, "In30": 2.492}, "bond_angles_degrees": [110.6], "iao_charge": 0.05, "iao_charge_in_the_clean_stack": -0.91}, {"atom": "Ga1", "bonds_angstrom": {"O241": 1.849, "O67": 1.853, "O245": 1.856, "O65": 1.861}, "bond_angles_degrees": [86.5, 92.4, 103.4, 112.9, 125.2, 140.8], "iao_charge": 1.12, "iao_charge_in_the_clean_stack": 1.12}, {"atom": "In28", "bonds_angstrom": {"O131": 1.977, "O136": 2.128, "O196": 2.136, "O207": 2.15, "O212": 2.289}, "iao_charge": 1.31, "iao_charge_in_the_clean_stack": 1.3}, {"atom": "O223", "bonds_angstrom": {"Si147": 1.617, "Zn41": 1.904}, "bond_angles_degrees": [107.7], "iao_charge": -1.06, "iao_charge_in_the_clean_stack": -1.01}, {"atom": "In36", "bonds_angstrom": {"O209": 2.054, "O243": 2.081, "O63": 2.136, "O85": 2.165, "O66": 2.177}, "iao_charge": 1.25, "iao_charge_in_the_clean_stack": 1.23}, {"atom": "O130", "bonds_angstrom": {"Ga14": 1.841, "Zn56": 1.976, "In37": 2.236}, "bond_angles_degrees": [96.0, 114.9, 129.6], "iao_charge": -0.93, "iao_charge_in_the_clean_stack": -0.93}], "new_bonds_angstrom": {"Ga9–O231": 2.19, "In26–O234": 2.49, "In28–O212": 2.29, "In37–O130": 2.24, "Zn49–O61": 2.14, "O105–Zn246": 1.8, "O107–O194": 1.19, "O200–Zn246": 1.73}, "broken_bonds_angstrom": {"Ga1–O194": 2.96, "In28–O223": 2.96, "In36–O130": 2.8, "Zn49–O178": 2.76, "Zn54–O61": 2.84, "Zn56–O194": 2.86}, "largest_move_of_a_host_atom_angstrom": {"within 5 Å": 1.2, "beyond": 0.68}, "hirshfeld_spins": {"O194": 0.97, "O107": 0.9}, "hyperfine_couplings_MHz": [{"atom": "O107", "isotope": "O-17", "isotropic": -41.8, "principal_values": [-92.3, -81.1, 48.1]}, {"atom": "O194", "isotope": "O-17", "isotropic": -42.7, "principal_values": [-92.2, -90.0, 54.1]}, {"atom": "In30", "isotope": "In-115", "isotropic": -38.0, "principal_values": [-41.8, -41.5, -30.6]}, {"atom": "O200", "isotope": "O-17", "isotropic": -1.2, "principal_values": [-4.0, 0.1, 0.3]}], "localised_orbitals": [{"eV": 1.78, "spin": "down", "filling": 0.0, "share_on_the_near_atoms": 0.9, "largest_shares": {"O194": 0.47, "O107": 0.4}}, {"eV": 2.1, "spin": "down", "filling": 0.0, "share_on_the_near_atoms": 0.96, "largest_shares": {"O194": 0.47, "O107": 0.46}}, {"eV": 4.45, "spin": "up", "filling": 0.0, "share_on_the_near_atoms": 0.37, "largest_shares": {"Zn246": 0.21, "O105": 0.04, "O200": 0.04}}], "included_correction_for_periodic_images_eV": 0.29, "near_atoms_angstrom": {"Zn246": [0.9, -0.18, 0.81], "O194": [-1.11, -0.04, -1.22], "O107": [-1.08, -1.15, -0.8], "O105": [1.62, -0.37, -0.84], "O200": [-0.53, -0.38, 1.76], "Si144": [-1.93, 0.35, 1.97], "O137": [-2.37, 1.37, 0.78], "Zn56": [1.34, 0.67, -2.51], "Si174": [2.61, -1.67, -1.07], "O67": [0.13, 2.17, -2.85], "O244": [1.81, -3.03, -0.73], "O101": [-3.11, -0.76, 1.93], "O179": [0.59, 3.75, 0.43], "O191": [-1.71, 1.18, 3.34], "Ga1": [-1.71, 2.41, -2.78], "In30": [-1.49, -2.78, -2.64], "O116": [3.84, -1.49, -0.07], "O241": [-3.13, 2.21, -1.61], "O243": [3.02, -1.61, -2.62], "O63": [3.19, 1.31, -2.59], "O130": [1.38, 0.28, -4.45], "Si147": [-4.21, -1.31, -2.19], "O65": [-2.6, 1.51, -4.14], "Ga14": [0.53, -1.27, -4.95], "O245": [-1.36, 4.23, -2.74], "In36": [4.05, -0.23, -3.78], "In37": [1.01, 2.39, -5.11], "O66": [-5.09, -0.01, -2.67], "O207": [3.57, -4.44, -2.08], "O223": [-4.87, -2.71, -2.67], "O212": [5.04, 3.19, -2.36], "O85": [4.23, -2.08, -4.89], "O136": [-3.73, 5.1, -3.21], "O209": [5.05, 1.05, -5.05], "Zn41": [-4.88, -2.72, -4.57], "O131": [-5.08, -5.41, -0.35], "In28": [5.4, 5.45, -2.25], "O196": [4.9, 5.36, -4.33]}}, "change of HSE06's formation energy in a cell of twice the area, eV": 0.11, "higher_forms_without_the_electronic_search": {"HSE06": [{"eV_higher": 1.18, "net_spin_moment_mu_B": 0, "new_bonds_angstrom": {"Ga9–O231": 2.2, "In37–O130": 2.3, "Zn49–O61": 2.17, "Zn54–O108": 2.3, "O105–Zn246": 1.8, "O107–O194": 1.19, "O200–Zn246": 1.73}, "broken_bonds_angstrom": {"Ga1–O194": 2.83, "In36–O130": 2.58, "Zn49–O178": 2.68, "Zn54–O61": 2.91, "Zn56–O194": 2.8}}]}}, {"charge": "+1", "formation_energy_eV": {"HSE06": 6.58, "HISS": 6.63, "r²SCAN": 7.59}, "in_HSE06": {"net_spin_moment_mu_B": 1, "atoms": [{"atom": "Zn246", "bonds_angstrom": {"O200": 1.734, "O105": 1.804, "O107": 2.155}, "bond_angles_degrees": [85.8, 101.7, 170.4], "iao_charge": 1.5}, {"atom": "O194", "bonds_angstrom": {"O107": 1.3, "Zn56": 2.18}, "bond_angles_degrees": [118.1], "iao_charge": -0.3, "iao_charge_in_the_clean_stack": -0.96}, {"atom": "O107", "bonds_angstrom": {"O194": 1.3, "Zn246": 2.155, "In30": 2.196}, "bond_angles_degrees": [104.5, 106.5, 137.8], "iao_charge": -0.29, "iao_charge_in_the_clean_stack": -0.91}, {"atom": "Ga1", "bonds_angstrom": {"O241": 1.852, "O67": 1.872, "O65": 1.875, "O245": 1.879}, "bond_angles_degrees": [84.2, 90.2, 101.8, 112.5, 127.4, 146.5], "iao_charge": 1.13, "iao_charge_in_the_clean_stack": 1.12}, {"atom": "Zn54", "bonds_angstrom": {"O62": 1.986, "O205": 2.013, "O224": 2.087, "O108": 2.257}, "bond_angles_degrees": [77.5, 103.4, 104.9, 108.8, 116.3, 141.9], "iao_charge": 1.52, "iao_charge_in_the_clean_stack": 1.52}, {"atom": "O61", "bonds_angstrom": {"Ga11": 1.818, "Ga14": 1.833, "Zn49": 2.257}, "bond_angles_degrees": [93.6, 126.0, 130.3], "iao_charge": -0.89, "iao_charge_in_the_clean_stack": -0.92}], "new_bonds_angstrom": {"Zn49–O61": 2.26, "Zn54–O108": 2.26, "O105–Zn246": 1.8, "O107–O194": 1.3, "O107–Zn246": 2.16, "O200–Zn246": 1.73}, "broken_bonds_angstrom": {"Ga1–O194": 2.68, "Zn54–O61": 2.8}, "largest_move_of_a_host_atom_angstrom": {"within 5 Å": 1.34, "beyond": 0.51}, "hirshfeld_spins": {"O194": 0.48, "O107": 0.44}, "hyperfine_couplings_MHz": [{"atom": "O194", "isotope": "O-17", "isotropic": -44.0, "principal_values": [-222.2, 43.3, 46.7]}, {"atom": "O107", "isotope": "O-17", "isotropic": -48.3, "principal_values": [-211.2, 30.7, 35.5]}, {"atom": "In30", "isotope": "In-115", "isotropic": -48.4, "principal_values": [-51.4, -48.4, -45.4]}, {"atom": "Ga1", "isotope": "Ga-69", "isotropic": -12.4, "principal_values": [-13.9, -13.2, -10.1]}], "localised_orbitals": [{"eV": -0.17, "spin": "down", "filling": 1.0, "share_on_the_near_atoms": 0.78, "largest_shares": {"O194": 0.32, "O107": 0.25, "O200": 0.09, "O127": 0.06}}, {"eV": 2.45, "spin": "down", "filling": 0.0, "share_on_the_near_atoms": 0.93, "largest_shares": {"O194": 0.44, "O107": 0.41}}], "included_correction_for_periodic_images_eV": 0.1, "near_atoms_angstrom": {"Zn246": [0.4, -0.54, 0.46], "O107": [-0.9, -0.95, -1.21], "O105": [1.69, -0.26, -0.78], "O200": [-0.71, -0.58, 1.79], "O194": [-0.76, 0.04, -2.04], "O137": [-2.37, 1.34, 0.73], "Si144": [-2.03, 0.29, 1.94], "Zn56": [1.26, 0.77, -2.45], "Si174": [2.62, -1.57, -1.04], "O244": [1.76, -2.91, -0.68], "O67": [0.16, 2.33, -3.02], "O179": [0.62, 3.8, 0.33], "O101": [-3.3, -0.72, 1.89], "O191": [-1.75, 1.16, 3.29], "In30": [-1.42, -2.66, -2.48], "Ga1": [-1.69, 2.44, -2.79], "O241": [-3.12, 2.22, -1.63], "O116": [3.89, -1.5, -0.08], "Ga14": [0.57, -1.19, -4.92], "O65": [-2.64, 1.53, -4.14], "O245": [-1.37, 4.29, -2.66], "Ga11": [-2.61, -0.24, -4.89], "O61": [-1.15, -1.11, -5.54], "Zn49": [-2.37, -2.86, -6.29], "O205": [-2.94, 0.64, -6.68], "Zn54": [-1.98, -0.38, -8.12], "O224": [-0.8, -2.08, -8.43], "O62": [-1.09, 1.01, -9.23], "O108": [-4.14, -0.54, -8.76]}}, "change of HSE06's formation energy in a cell of twice the area, eV": -0.13, "higher_forms_without_the_electronic_search": {"HSE06": [{"eV_higher": 0.08, "net_spin_moment_mu_B": 1, "new_bonds_angstrom": {"Ga9–O231": 2.16, "In37–O130": 2.31, "Zn49–O61": 2.09, "Zn49–O202": 2.17, "Zn54–O108": 2.27, "Zn56–O107": 2.15, "O105–Zn246": 1.77, "O107–O194": 1.3, "O200–Zn246": 1.71}, "broken_bonds_angstrom": {"Zn49–O100": 2.95, "Zn49–O178": 2.79, "Zn54–O61": 3.06, "Zn56–O194": 2.88}}], "r²SCAN": [{"eV_higher": 0.04, "net_spin_moment_mu_B": 1, "new_bonds_angstrom": {"Ga9–O231": 2.16, "Zn49–O61": 2.08, "Zn49–O202": 2.19, "Zn54–O108": 2.25, "Zn56–O107": 2.17, "O105–Zn246": 1.77, "O107–O194": 1.32, "O200–Zn246": 1.71}, "broken_bonds_angstrom": {"Ga20–O242": 2.61, "Zn49–O100": 2.92, "Zn49–O178": 2.77, "Zn54–O61": 3.03, "Zn56–O194": 2.92}}, {"eV_higher": 0.15, "net_spin_moment_mu_B": 1, "new_bonds_angstrom": {"In28–O212": 2.28, "Zn54–O108": 2.24, "O105–Zn246": 1.82, "O107–O194": 1.35, "O107–Zn246": 2.07, "O200–Zn246": 1.75}, "broken_bonds_angstrom": {"In28–O223": 2.91, "In30–O107": 4.82, "Zn54–O61": 2.81, "Zn56–O194": 2.63}}, {"eV_higher": 0.9, "net_spin_moment_mu_B": 1, "new_bonds_angstrom": {"In28–O212": 2.26, "In37–O130": 2.18, "Zn52–O188": 2.1, "O105–Zn246": 1.89, "O107–Zn246": 1.91, "O194–Zn246": 1.94, "O200–Zn246": 1.8}, "broken_bonds_angstrom": {"In28–O223": 2.95, "In37–O188": 2.79}}]}}, {"charge": "0", "formation_energy_eV": {"HSE06": 7.97, "HISS": 8.43, "r²SCAN": 7.96}, "in_HSE06": {"net_spin_moment_mu_B": 0, "atoms": [{"atom": "Zn246", "bonds_angstrom": {"O200": 1.763, "O105": 1.827, "O194": 2.02}, "bond_angles_degrees": [103.0, 114.5, 140.5], "iao_charge": 1.51}, {"atom": "Zn49", "bonds_angstrom": {"O203": 1.921, "O226": 2.002, "O61": 2.076, "O202": 2.127}, "bond_angles_degrees": [80.3, 91.4, 93.9, 103.9, 130.0, 137.5], "iao_charge": 1.54, "iao_charge_in_the_clean_stack": 1.52}, {"atom": "O100", "bonds_angstrom": {"Ga20": 1.828, "Ga2": 1.988, "Ga13": 2.024}, "bond_angles_degrees": [93.1, 107.5, 140.3], "iao_charge": -0.83, "iao_charge_in_the_clean_stack": -0.9}, {"atom": "O178", "bonds_angstrom": {"Ga11": 1.857, "Zn41": 1.906, "In24": 2.064}, "bond_angles_degrees": [104.4, 122.4, 128.7], "iao_charge": -0.99, "iao_charge_in_the_clean_stack": -1.03}, {"atom": "Zn54", "bonds_angstrom": {"O205": 1.986, "O62": 2.025, "O224": 2.072, "O108": 2.274}, "bond_angles_degrees": [78.5, 102.6, 103.4, 107.7, 119.2, 141.6], "iao_charge": 1.52, "iao_charge_in_the_clean_stack": 1.52}, {"atom": "O61", "bonds_angstrom": {"Ga11": 1.843, "Ga14": 1.867, "Zn49": 2.076}, "bond_angles_degrees": [101.7, 121.5, 131.3], "iao_charge": -0.91, "iao_charge_in_the_clean_stack": -0.92}, {"atom": "Zn56", "bonds_angstrom": {"O63": 1.994, "O67": 2.022, "O105": 2.047, "O107": 2.055, "O130": 2.075}, "iao_charge": 1.54, "iao_charge_in_the_clean_stack": 1.55}, {"atom": "O194", "bonds_angstrom": {"O107": 1.459, "Ga1": 1.999, "Zn246": 2.02}, "bond_angles_degrees": [90.4, 109.6, 139.8], "iao_charge": -0.57, "iao_charge_in_the_clean_stack": -0.96}], "new_bonds_angstrom": {"Ga9–O231": 2.16, "In37–O130": 2.28, "Zn49–O61": 2.08, "Zn49–O202": 2.13, "Zn54–O108": 2.27, "Zn56–O107": 2.06, "O105–Zn246": 1.83, "O107–O194": 1.46, "O194–Zn246": 2.02, "O200–Zn246": 1.76}, "broken_bonds_angstrom": {"Zn49–O100": 3.0, "Zn49–O178": 2.77, "Zn54–O61": 3.02, "Zn56–O194": 2.63}, "largest_move_of_a_host_atom_angstrom": {"within 5 Å": 2.23, "beyond": 0.83}, "included_correction_for_periodic_images_eV": 0.0, "near_atoms_angstrom": {"Zn246": [0.0, 0.0, 0.0], "O200": [-0.91, -0.48, 1.43], "O105": [1.66, -0.18, -0.74], "O194": [-1.14, 0.55, -1.57], "O107": [-0.45, -0.41, -2.42], "Si144": [-2.21, 0.31, 1.88], "Zn56": [1.29, 0.67, -2.57], "Si174": [2.51, -1.52, -1.01], "O137": [-2.77, 1.39, 0.8], "O244": [1.64, -2.9, -0.78], "In30": [-1.14, -2.5, -2.5], "Ga1": [-1.6, 2.18, -2.64], "O179": [0.56, 3.77, 0.35], "O191": [-1.78, 1.1, 3.24], "O67": [0.24, 2.31, -3.1], "O101": [-3.41, -0.78, 1.97], "O116": [3.79, -1.57, -0.05], "O63": [3.13, 1.43, -2.61], "O130": [1.64, 0.29, -4.58], "Ga14": [0.64, -1.22, -4.97], "Ga11": [-2.61, -0.31, -4.83], "O61": [-1.18, -1.35, -5.35], "O202": [-1.57, -4.33, -3.97], "Zn49": [-2.09, -3.18, -5.69], "O178": [-4.08, -1.27, -5.44], "O205": [-2.85, 0.56, -6.66], "Zn41": [-5.0, -2.7, -4.59], "O203": [-0.44, -3.94, -6.3], "O226": [-3.96, -3.91, -5.78], "Zn54": [-1.96, -0.44, -8.13], "In24": [-5.0, 0.01, -6.77], "O224": [-0.74, -2.07, -8.47], "O62": [-1.07, 1.02, -9.21], "O100": [-3.39, -3.05, -8.39], "O108": [-4.14, -0.53, -8.77], "Ga20": [-4.75, -3.92, -7.53], "Ga13": [-1.69, -3.44, -9.4], "Ga2": [-4.19, -2.03, -9.9]}}, "change of HSE06's formation energy in a cell of twice the area, eV": -0.05, "higher_forms_without_the_electronic_search": {"r²SCAN": [{"eV_higher": 0.05, "net_spin_moment_mu_B": 0, "new_bonds_angstrom": {"In28–O212": 2.35, "O105–Zn246": 1.83, "O107–O194": 1.47, "O107–Zn246": 1.97, "O200–Zn246": 1.76}, "broken_bonds_angstrom": {"In28–O223": 2.74}}, {"eV_higher": 0.53, "net_spin_moment_mu_B": 2, "new_bonds_angstrom": {"In28–O212": 2.31, "Zn52–O188": 2.22, "O105–Zn246": 1.93, "O107–Zn246": 1.89, "O194–Zn246": 1.97, "O200–Zn246": 1.8}, "broken_bonds_angstrom": {"In28–O223": 2.82}}, {"eV_higher": 0.63, "net_spin_moment_mu_B": 0, "new_bonds_angstrom": {"Ga9–O231": 2.2, "Zn49–O61": 2.06, "Zn49–O202": 2.29, "Zn54–O108": 2.22, "O105–Zn246": 1.89, "O107–O123": 1.48, "O194–Zn246": 1.85, "O200–Zn246": 1.78}, "broken_bonds_angstrom": {"Ga20–O242": 2.69, "In30–O123": 2.9, "Zn49–O100": 2.98, "Zn49–O178": 2.69, "Zn54–O61": 3.08}}, {"eV_higher": 1.0, "net_spin_moment_mu_B": 0, "new_bonds_angstrom": {"In28–O212": 2.32, "Zn52–O188": 2.25, "O105–Zn246": 1.86, "O107–Si144": 1.63, "O107–Zn246": 2.04, "O191–O200": 1.48, "O194–Zn246": 1.89, "O200–Zn246": 2.07}, "broken_bonds_angstrom": {"In28–O223": 2.73, "In30–O202": 3.25, "Si144–O191": 2.87}}, {"eV_higher": 1.25, "net_spin_moment_mu_B": 0, "new_bonds_angstrom": {"In28–O212": 2.32, "Zn52–O188": 2.3, "O105–Zn246": 1.94, "O107–Zn246": 1.81, "O194–Zn246": 1.9, "O200–Zn246": 1.81}, "broken_bonds_angstrom": {"In28–O223": 2.78}}, {"eV_higher": 1.35, "net_spin_moment_mu_B": 0, "new_bonds_angstrom": {"In28–O212": 2.37, "O105–Zn246": 2.0, "O107–Zn246": 1.78, "O194–Zn246": 1.93, "O200–Zn246": 1.8}, "broken_bonds_angstrom": {"In28–O223": 2.73}}, {"eV_higher": 1.4, "net_spin_moment_mu_B": 0, "new_bonds_angstrom": {"O105–Zn246": 1.86, "O107–Zn246": 1.76, "O194–O200": 1.51, "O194–Zn246": 2.16, "O200–Zn246": 2.11}, "broken_bonds_angstrom": {"Zn56–O194": 2.93}}]}}, {"charge": "−1", "formation_energy_eV": {"HSE06": 10.36, "HISS": 11.17, "r²SCAN": 9.3}, "in_HSE06": {"net_spin_moment_mu_B": 1, "atoms": [{"atom": "Zn246", "bonds_angstrom": {"O200": 1.821, "O194": 1.937, "O105": 1.944, "O107": 1.954}, "bond_angles_degrees": [90.1, 98.2, 110.2, 117.3, 118.0, 118.3], "iao_charge": 1.53}, {"atom": "O107", "bonds_angstrom": {"Zn246": 1.954, "In30": 2.073}, "bond_angles_degrees": [113.3], "iao_charge": -0.56, "iao_charge_in_the_clean_stack": -0.91}], "new_bonds_angstrom": {"O105–Zn246": 1.94, "O107–Zn246": 1.95, "O194–Zn246": 1.94, "O200–Zn246": 1.82}, "largest_move_of_a_host_atom_angstrom": {"within 5 Å": 0.59, "beyond": 0.24}, "hirshfeld_spins": {"O107": 0.89}, "hyperfine_couplings_MHz": [{"atom": "O107", "isotope": "O-17", "isotropic": -44.8, "principal_values": [-322.0, 91.6, 96.1]}, {"atom": "In30", "isotope": "In-115", "isotropic": -237.9, "principal_values": [-247.9, -237.7, -228.0]}, {"atom": "O244", "isotope": "O-17", "isotropic": -14.4, "principal_values": [-23.1, -10.1, -10.1]}, {"atom": "Zn246", "isotope": "Zn-67", "isotropic": -18.6, "principal_values": [-23.0, -16.8, -16.2]}], "localised_orbitals": [{"eV": 0.92, "spin": "up", "filling": 1.0, "share_on_the_near_atoms": 0.86, "largest_shares": {"O194": 0.37, "O200": 0.24, "Zn246": 0.09, "O105": 0.06}}, {"eV": 0.94, "spin": "down", "filling": 1.0, "share_on_the_near_atoms": 0.86, "largest_shares": {"O194": 0.35, "O200": 0.23, "Zn246": 0.1, "O105": 0.06}}, {"eV": 1.05, "spin": "up", "filling": 1.0, "share_on_the_near_atoms": 0.69, "largest_shares": {"O194": 0.36, "O67": 0.16, "O200": 0.12, "Zn56": 0.09}}, {"eV": 1.06, "spin": "down", "filling": 1.0, "share_on_the_near_atoms": 0.7, "largest_shares": {"O194": 0.36, "O67": 0.15, "O200": 0.12, "Zn56": 0.08}}], "included_correction_for_periodic_images_eV": 0.1, "near_atoms_angstrom": {"Zn246": [-0.31, -0.25, -0.37], "O200": [-0.73, 0.66, 1.15], "O105": [1.56, -0.3, -0.92], "O194": [-0.78, 0.59, -2.06], "O107": [-0.68, -2.16, -0.45], "Si144": [-2.15, 0.6, 1.79], "Zn56": [1.14, 0.81, -2.55], "Si174": [2.55, -1.53, -1.05], "O101": [-2.92, -0.83, 1.82], "O244": [1.83, -2.96, -0.72], "O137": [-3.25, 1.51, 0.99], "Ga1": [-1.55, 2.12, -2.63], "O179": [0.55, 3.75, 0.39], "In30": [-1.34, -2.8, -2.31], "O191": [-1.88, 1.14, 3.33], "O116": [3.82, -1.41, -0.07], "O67": [0.31, 2.5, -3.33]}}, "change of HSE06's formation energy in a cell of twice the area, eV": 0.0, "higher_forms_without_the_electronic_search": {"r²SCAN": [{"eV_higher": 0.07, "net_spin_moment_mu_B": 1, "new_bonds_angstrom": {"Ga11–O194": 2.16, "O105–Zn246": 1.97, "O107–Zn246": 1.93, "O194–Zn246": 2.01, "O200–Zn246": 1.83}, "broken_bonds_angstrom": {"Ga11–O205": 3.14}}, {"eV_higher": 0.31, "net_spin_moment_mu_B": 1, "new_bonds_angstrom": {"Zn49–O61": 2.08, "Zn49–O202": 2.12, "Zn52–O194": 2.16, "Zn54–O108": 2.19, "Zn56–O107": 2.22, "O105–Zn246": 1.97, "O107–Zn246": 2.11, "O194–Zn246": 1.89, "O200–Zn246": 1.81}, "broken_bonds_angstrom": {"Ga20–O242": 2.79, "Zn49–O100": 3.08, "Zn49–O178": 2.48, "Zn54–O61": 3.12}}, {"eV_higher": 0.83, "net_spin_moment_mu_B": 1, "new_bonds_angstrom": {"O105–Zn246": 1.99, "O107–Si174": 1.77, "O107–Zn246": 2.0, "O194–Zn246": 1.86, "O200–Zn246": 1.79}}]}}, {"charge": "−2", "formation_energy_eV": {"HSE06": 13.1, "HISS": 14.6, "r²SCAN": 11.06}, "in_HSE06": {"net_spin_moment_mu_B": 0, "atoms": [{"atom": "Zn246", "bonds_angstrom": {"O107": 1.819, "O200": 1.86, "O105": 1.973, "O194": 2.233}, "bond_angles_degrees": [90.8, 107.0, 110.1, 112.8, 114.2, 118.4], "iao_charge": 1.51}, {"atom": "Ga11", "bonds_angstrom": {"O61": 1.885, "O176": 1.9, "O65": 1.963, "O194": 2.033, "O178": 2.109}, "iao_charge": 1.07, "iao_charge_in_the_clean_stack": 1.05}, {"atom": "O205", "bonds_angstrom": {"Zn54": 1.89, "In32": 2.002, "In24": 2.09}, "bond_angles_degrees": [116.0, 118.5, 122.7], "iao_charge": -0.99, "iao_charge_in_the_clean_stack": -0.92}], "new_bonds_angstrom": {"Ga11–O194": 2.03, "O105–Zn246": 1.97, "O107–Zn246": 1.82, "O194–Zn246": 2.23, "O200–Zn246": 1.86}, "broken_bonds_angstrom": {"Ga11–O205": 3.22}, "largest_move_of_a_host_atom_angstrom": {"within 5 Å": 1.12, "beyond": 0.47}, "localised_orbitals": [{"eV": 1.39, "spin": "both", "filling": 1.0, "share_on_the_near_atoms": 0.72, "largest_shares": {"O107": 0.39, "O127": 0.17, "O200": 0.1, "Zn246": 0.08}}, {"eV": 1.68, "spin": "both", "filling": 1.0, "share_on_the_near_atoms": 0.94, "largest_shares": {"O107": 0.61, "Zn246": 0.14}}, {"eV": 2.06, "spin": "both", "filling": 1.0, "share_on_the_near_atoms": 0.96, "largest_shares": {"O107": 0.79}}], "included_correction_for_periodic_images_eV": 0.24, "near_atoms_angstrom": {"Zn246": [-0.52, -0.47, -0.65], "O200": [-0.91, 0.82, 0.63], "O105": [1.42, -0.34, -1.03], "O107": [-1.06, -2.18, -0.35], "Si144": [-2.14, 0.61, 1.59], "O194": [-1.0, 0.29, -2.69], "Zn56": [1.16, 0.73, -2.61], "Si174": [2.48, -1.53, -1.07], "O101": [-2.85, -0.84, 1.74], "O244": [1.87, -2.98, -0.69], "O191": [-1.66, 1.09, 3.11], "Ga1": [-1.57, 2.08, -2.74], "O137": [-3.37, 1.53, 1.03], "O179": [0.54, 3.8, 0.26], "In30": [-1.33, -3.05, -2.05], "O116": [3.71, -1.3, -0.03], "O67": [0.35, 2.43, -3.17], "O176": [-2.83, -1.63, -2.94], "Ga11": [-2.19, -0.35, -4.2], "O65": [-2.69, 1.55, -4.25], "O61": [-1.02, -0.85, -5.59], "O178": [-3.64, -1.26, -5.44], "In32": [-2.55, 2.57, -6.34], "O205": [-2.98, 0.78, -7.11], "Zn54": [-1.55, -0.32, -7.69], "In24": [-4.88, 0.02, -6.68]}}, "change of HSE06's formation energy in a cell of twice the area, eV": 0.14}], "to_add_to_HSE06's_formation_energies_eV": {"with Si from amorphous SiO₂ that is in equilibrium with the element O": -8.58}, "charges_tried_and_not_held": {"HSE06": {"+3": "the charge or a change of bonds went elsewhere in the stack"}, "r²SCAN": {"+4": "a hole lay in the stack's own filled states, wholly or in part", "+3": "a hole lay in the stack's own filled states, wholly or in part"}}, "agreement_of_the_functionals": {"formation_energies_of_one_sign": "5 of 5"}, "run_times": ["r²SCAN relaxation in our DFT code, 57 runs (245 atoms): 102 to 1,966 s each on 16 vCPUs (AMD EPYC, Intel Xeon, Intel Xeon 6975P-C).", "search of the defect's forms with the learned potential PET-MAD, 2 runs (245 atoms): 450 to 714 s each on 16 vCPUs (AMD EPYC).", "r²SCAN single point with a search for lower states in our DFT code, 10 runs (245 atoms): 126 to 1,068 s each on 16 vCPUs (AMD EPYC, Intel Xeon, Intel Xeon 6975P-C).", "r²SCAN rough single points on the proposed forms in our DFT code, 8 runs (245 atoms): 115 to 279 s each on 16 vCPUs (AMD EPYC, Intel Xeon).", "relaxations with a learned potential, and not DFT, 10 runs (245 atoms): 7 to 21 s each on one shared H100.", "HSE06 relaxation in our DFT code (245 atoms): 22 s on one H200.", "HSE06 single point with a search for lower states in our DFT code (245 atoms): 39 s on one H200.", "HSE06 relaxation in our DFT code, 4 runs (245 atoms): 583 to 3,818 s each on 16 vCPUs (AMD EPYC, Intel Xeon, Intel Xeon 6975P-C).", "HSE06 relaxation in our DFT code, 5 runs (245 atoms): 762 to 2,619 s each on 32 vCPUs (AMD EPYC, Intel Xeon).", "HSE06 relaxation in our DFT code, 7 runs (245 to 490 atoms): 27 to 138 s each on one H100.", "HSE06 single point with a search for lower states in our DFT code, 12 runs (245 atoms): 36 to 160 s each on one H100.", "r²SCAN single point with a search for lower states in our DFT code, 5 runs (245 atoms): 29 to 31 s each on one H100.", "HISS single point with a search for lower states in our DFT code, 5 runs (245 atoms): 51 to 91 s each on one H100.", "HISS single point with a search for lower states in our DFT code (245 atoms): 61 s on one H200.", "TASK single point with a search for lower states in our DFT code, 5 runs (245 atoms): 12 to 47 s each on one H100.", "TASK single point with a search for lower states in our DFT code (245 atoms): 119 s on 16 vCPUs (AMD EPYC).", "r²SCAN relaxation in our DFT code (245 atoms): 21 s on one H100."]}